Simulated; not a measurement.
{"formula": "Y2Mg6Zr", "space_group": "P6/mmm", "property": "optical response and colour of a metal", "method": {"name": "r²SCAN", "program": "dft", "known_error": "In our tests on 21 metals, its reflectance near 633 nm missed the measured one by 4 percentage points in the median, but by 19 to 28 in copper, TiN and AuAl₂, and in an earlier test by 38 in VN."}, "notes": ["The spectrum is that of independent particles, without local fields or spin–orbit coupling. The free electrons' damping isn't calculated, but taken as 0.1 eV. The transitions between bands are smeared by 0.1 eV, and their lifetimes, which would smooth peaks and dips, are left out.", "A reflectance is a flat surface's at normal incidence, and the colour is that of its mirror reflection in daylight. They and ε are means over polarisations. The film is free-standing and has that mean ε, and the sunlight is AM1.5G. The sphere is far smaller than the wavelength, and a value for a range is a mean over photon energy.", "These are the figures of the magnetic order that is given, and can change much with that order. The plasma energy and colour can be far off if the moments are false.", "The lowest plasmon is taken as the first energy at which ε₁ rises through zero with an ε₂ under 2, or under 5 if that zero is sharp. The strongest peak of energy loss can lie far higher. Over 8 eV ε₁ often grazes zero, so the plasmon can be many eV wide, and another zero could have counted. Its energy hasn't been tested against measurement."], "caution": "The crystal's structure or ground state is in some doubt; see the notes after the results.", "values": {"unscreened_plasma_energy_of_free_electrons_eV": 3.9, "least_unscreened_plasma_energy_over_polarisations_eV": 3.3, "polarisation_of_plasmon_and_onset": "along c", "lowest_plasmon_eV": 12.24, "interband_onset_eV": null, "reflectance_percent": {"450 nm": 56, "550 nm": 64, "633 nm": 64, "650 nm": 64}, "permittivity_at_633_nm": {"ε1": -8.5, "ε2": 16}, "interband_ε2": {"0.5 eV": 52, "0.75 eV": 50, "1 eV": 39, "1.25 eV": 32, "1.5 eV": 21, "2 eV": 15, "3 eV": 7.0, "5 eV": 6.7}, "plasmonic_quality_−ε1/ε2_at_633_nm": 0.54, "colour_CIELAB": {"L*": 84, "a*": -2, "b*": 6, "C*": 7}, "sunlight_absorbed_by_an_opaque_piece_percent": 36, "daylight_through_a_10_nm_film_percent": 31, "width_of_hyperbolic_range_eV": 0.0, "absorption_of_a_small_sphere_in_water_um2_per_um3": {"400 to 700 nm": 25, "700 to 1350 nm": 5.2}, "mean_interband_ε2_from_800_to_2500_nm": 39}, "structure": {"cell": {"a": 8.877, "c": 3.276}, "sites": [["Y", "2c", "1/3", "2/3", 0], ["Mg", "6k", 0.3253, 0, 0.5], ["Zr", "1a", 0, 0, 0]], "relaxed_in": "r²SCAN", "starting_structure": "a calculated one from the Alexandria database"}, "ground_state": {"method": "r²SCAN", "program": "dft", "energy_above_hull_meV_per_atom": 81, "magnetic_order": "ferromagnetic"}, "notes_on_the_results": {"notes": ["The free electrons' plasma energy is 3.90 eV (3.3 across c and 4.9 along c). The plasmon is given for light polarised along c, where the crystal conducts best. That polarisation's ε₁ first rises through zero at 3.61 eV, but with an ε₂ of 5.5 that is too damped to count as a plasmon. The lowest zero that is sharp, or has little loss, is the plasmon at 12.24 eV.", "Up to 8 eV, the mean ε₂ of the transitions between bands has a local peak of 8.8 at 3.8 eV. For light polarised along c, the ε₂ of the transitions between bands is already over 1 at 0.3 eV, the lowest energy that is looked at, so no onset is given. A clear window, in which it stays under 1 just above the plasmon, is looked for only where the plasmon lies under 5 eV.", "At 633 nm, by axis, ε is −3.7 + 18i across c and −18 + 11i along c. Depending on the polarisation, it reflects 56% across c and 80% along c, a contrast of 24 points.", "Between 0.5 and 5 eV, a small sphere of it in water absorbs with its most prominent peak at 3.20 eV, where its cross-section for each volume is 55 μm² per μm³ and ε is −2.9 + 4.1i for the polarisation that absorbs most. By 5 eV that cross-section has risen further, to 80. The sphere's plasmon needs ε₁ near −3.5 and a small ε₂.", "From 3.61 eV to 3.85 eV, ε₁ is negative for one polarisation and positive for another. But to count as hyperbolic it has to be larger in size than ε₂ in both, and no such range is 0.05 eV wide. Within that stretch it comes nearest at 3.72 eV, where ε is −1.5 + 9.6i across c and 0.45 + 6.5i along c.", "The remaining notes are on the crystal's structure and ground state.", "DFT often gives a metal weak moments that the real one lacks, so this one's may not be real."]}, "run_times": {"this_property": ["r²SCAN single point with independent-particle optics (9 atoms, 540 k-points, 128 bands, k·p interpolation between the k-points, spin-polarised): 1.7 min on 4 vCPUs (AMD EPYC)."]}}